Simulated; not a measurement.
{"material": "Hf0.5Zr0.5O2 with Y on 9.38% of the cation sites and V on 9.38% of the cation sites, stress-free", "series": ["Hf0.5Zr0.5O2 with 3 X on cation sites and 3 V on cation sites, in a cell of 32 formula units, stress-free: the element X changes", "Hf0.5Zr0.5O2 with n Y on cation sites and n V on cation sites, in a cell of 32 formula units, stress-free: the number n changes", "Fluorite oxides with 3 Y on cation sites and 3 V on cation sites, in a cell of 32 formula units, stress-free: the host changes"], "method": "Plane-wave PAW DFT in our DFT code, with static nuclei, in a neutral periodic cell of 32 formula units, Hf13Zr13Y3V3O64. Structures were searched with the learned potential PET-MAD, which also proposed the steps, and relaxed on r²SCAN+rVV10's forces at the k-point (¼, ¼, ¼). Values in r²SCAN, PBEsol and LDA are each relaxed again in that functional, on its own lattice, and HSE06's are single points on the r²SCAN+rVV10 structures. Energies, gaps and charges are taken on four k-points that include Γ, after a search for lower electronic states, which also tries spin in the main method, and in the others if the gap is narrow. A gap is between the last filled and the first empty level there, a defect's included. The smooth cutoff is centred at 570 eV, or 510 eV in HSE06. The cell's edges are free and its angles held, but for the monoclinic phase's own. The polar phase's long axis is a, its polar and spacer layers alternate along b, and its polar axis is c. Space groups are those of the pure oxides. Each phase was tested for a plateau by relaxing its atoms further, towards 0.001 eV/Å, and then its cell if they moved, and any fall of over 0.5 meV per formula unit was kept. The cations are in one fixed quasi-random arrangement. Coordinations are Hoppe's effective ones, with their weighted bond lengths. The search for the tetragonal phase leans against forms in which Hf and Zr lose their eighth bond, and of two searches for a sevenfold phase, one that keeps it whole is preferred to one that half collapses. Two cells' levels are lined up by the mean electrostatic potential at their O atoms. There is no vibrational, surface or interface energy.", "known_errors": ["The checks against measurements give mean differences, for r²SCAN+rVV10 unless another method is named. Our marks were set beforehand. A value's is in brackets, and changes between compositions or stresses have to be within 50% of their size, with 80% going the right way.", "The polar phase's lattice constants, against measured ones of HfO2 with Ce, Y or Zr and of ZrO2: 0.6% off on 16 values (mark 1%). This met our marks.", "The HSE06 gap, against a film of Hf0.5Zr0.5O2: 6% too high on 1 value (mark 10%). This met our marks.", "The tetragonal phase's energy over the monoclinic's at 0 K, against the heats of that change in hot HfO2 and ZrO2: 28% too high on 2 values (mark 30%); the change is 98% off. This missed our marks.", "Whether the dopants with which one lab found a high remanent polarisation (Y, La, Sr, Ba, Nd, Sm and Er) favour polar over monoclinic HfO2, at 6.25%, more than those with a low one (Al, Ga, In, Mg, Co and Ni): 42 of 42 pairs go the right way. This met our marks. The order within either group wasn't tested.", "Which way HfO2's phases move with more Y, Sr, Ba, Mg or Ce, against experiment: 5 of 6 go the right way. This met our marks. The wrong one is Mg's.", "Other dopants weren't checked, nor the effects of vacancies or strain.", "VASP's r²SCAN+rVV10 differs by 6% on 23 energies (of 36 meV per formula unit on average).", "In undoped crystals, on 33 energies (of 47 meV per formula unit on average), the differences from the RPA are 6% for r²SCAN+rVV10, 33% for r²SCAN, 13% for PBEsol, 35% for LDA and 50% for HSE06.", "A doped cell's stress-free phases are searched twice, the second time harder. So a lower form may remain.", "Another quasi-random arrangement of the dopants changed 84 energies between phases by 24% on average, and 28 meV per formula unit at most."], "doubts": ["Some of these results are doubtful; see the notes after them."], "energy_over_the_polar_phase_meV_per_formula_unit": {"monoclinic (P2₁/c)": {"r²SCAN+rVV10": -8.2, "r²SCAN": -19.2, "PBEsol": -25.7, "LDA": -17.0, "HSE06": -27.6, "methods_agree_on_the_sign": "yes"}, "antipolar orthorhombic (Pbca)": {"r²SCAN+rVV10": 17.0, "r²SCAN": 31.2, "PBEsol": 15.3, "LDA": 2.4, "HSE06": 47.3, "methods_agree_on_the_sign": "yes"}, "tetragonal (P4₂/nmc)": {"r²SCAN+rVV10": -30.1, "r²SCAN": -23.6, "PBEsol": -25.2, "LDA": -34.6, "HSE06": -25.7, "methods_agree_on_the_sign": "yes"}}, "lowest_of_these": {"r²SCAN+rVV10": "tetragonal", "r²SCAN": "tetragonal", "PBEsol": "monoclinic or tetragonal (within 2 meV)", "LDA": "tetragonal", "HSE06": "monoclinic or tetragonal (within 2 meV)"}, "r²SCAN+rVV10_over_the_polar_phase_in_two_other_quasi_random_arrangements_searched_once_meV_per_formula_unit": ["no polar phase was found", "no polar phase was found"], "changes": {"from": "Hf0.5Zr0.5O2, stress-free", "the monoclinic (P2₁/c) phase's energy over the polar phase's, in meV per formula unit": {"r²SCAN+rVV10": 30.7, "r²SCAN": 36.5, "PBEsol": 30.7, "LDA": 27.2, "HSE06": 38.0, "methods_agree_on_the_sign": "yes"}, "the antipolar orthorhombic (Pbca) phase's energy over the polar phase's, in meV per formula unit": {"r²SCAN+rVV10": 33.8, "r²SCAN": 44.2, "PBEsol": 29.3, "LDA": 18.3, "HSE06": 57.8, "methods_agree_on_the_sign": "yes"}, "the tetragonal (P4₂/nmc) phase's energy over the polar phase's, in meV per formula unit": {"r²SCAN+rVV10": -84.0, "r²SCAN": -80.0, "PBEsol": -75.7, "LDA": -73.8, "HSE06": -79.9, "methods_agree_on_the_sign": "yes"}, "the polar phase's gap, in eV": {"r²SCAN+rVV10": -2.24, "r²SCAN": -2.17, "PBEsol": -1.97, "LDA": -2.28, "HSE06": -2.19, "methods_agree_on_the_sign": "yes"}, "the polar phase's last filled and first empty levels, in eV": {"HSE06": [0.0, -2.19]}}, "phases": {"polar orthorhombic (Pca2₁)": {"search": "PET-MAD relaxed 51 starts, of which 51 kept this phase, and r²SCAN+rVV10 refined 4.", "r²SCAN+rVV10": {"a_b_c_A": [5.324, 5.04, 5.087], "volume_per_cation_site_A3": 34.12, "by_element": {"Y": {"coordination": 6.6, "bond_A": 2.268, "bader_charge_e": 2.25}, "Hf": {"coordination": 6.2, "bond_A": 2.109, "bader_charge_e": 2.73}, "Zr": {"coordination": 6.3, "bond_A": 2.13, "bader_charge_e": 2.69}, "V": {"coordination": 4.5, "bond_A": 1.822, "bader_charge_e": 2.36}, "O": {"coordination": 3.0, "bond_A": 2.079, "bader_charge_e": -1.32}}, "mean_anion_shifts_from_fluorite_A": {"tetragonal_along_a": 0.392, "polar_along_c": 0.185, "antipolar_along_c": 0.237}, "rms_shift_from_the_pure_phase_A": 0.27}, "r²SCAN": {"a_b_c_A": [5.355, 5.053, 5.099]}, "PBEsol": {"a_b_c_A": [5.313, 5.034, 5.08]}, "LDA": {"a_b_c_A": [5.233, 4.99, 5.037]}, "gap_eV": {"r²SCAN+rVV10": 2.34, "r²SCAN": 2.41, "PBEsol": 2.06, "LDA": 1.77, "HSE06": 3.53}}, "monoclinic (P2₁/c)": {"search": "PET-MAD relaxed 51 starts, of which 51 kept this phase, and r²SCAN+rVV10 refined 2.", "r²SCAN+rVV10": {"a_b_c_A": [5.352, 5.115, 5.161], "angles_deg": [90.0, 90.0, 98.3], "volume_per_cation_site_A3": 34.95, "by_element": {"Y": {"coordination": 6.5, "bond_A": 2.243, "bader_charge_e": 2.23}, "Hf": {"coordination": 6.4, "bond_A": 2.116, "bader_charge_e": 2.72}, "Zr": {"coordination": 6.5, "bond_A": 2.133, "bader_charge_e": 2.68}, "V": {"coordination": 4.4, "bond_A": 1.819, "bader_charge_e": 2.36}, "O": {"coordination": 3.1, "bond_A": 2.083, "bader_charge_e": -1.31}}}, "r²SCAN": {"a_b_c_A": [5.376, 5.133, 5.167], "angles_deg": [90.0, 90.0, 98.4]}, "PBEsol": {"a_b_c_A": [5.337, 5.11, 5.164], "angles_deg": [90.0, 90.0, 98.7]}, "LDA": {"a_b_c_A": [5.272, 5.062, 5.132], "angles_deg": [90.0, 90.0, 98.7]}, "gap_eV": {"r²SCAN+rVV10": 2.25, "r²SCAN": 2.29, "PBEsol": 1.95, "LDA": 1.89, "HSE06": 3.39}, "last_filled_and_first_empty_levels'_shifts_from_the_polar_phase_eV": {"HSE06": [0.09, -0.04]}}, "antipolar orthorhombic (Pbca)": {"search": "PET-MAD relaxed 51 starts, of which 51 kept this phase, and r²SCAN+rVV10 refined 2.", "r²SCAN+rVV10": {"a_b_c_A": [5.229, 5.001, 5.067], "volume_per_cation_site_A3": 33.12, "by_element": {"Y": {"coordination": 6.8, "bond_A": 2.262, "bader_charge_e": 2.25}, "Hf": {"coordination": 6.8, "bond_A": 2.131, "bader_charge_e": 2.72}, "Zr": {"coordination": 6.7, "bond_A": 2.143, "bader_charge_e": 2.69}, "V": {"coordination": 5.1, "bond_A": 1.9, "bader_charge_e": 2.34}, "O": {"coordination": 3.3, "bond_A": 2.107, "bader_charge_e": -1.31}}}, "r²SCAN": {"a_b_c_A": [5.244, 5.019, 5.086]}, "PBEsol": {"a_b_c_A": [5.224, 4.997, 5.061]}, "LDA": {"a_b_c_A": [5.18, 4.955, 5.013]}, "gap_eV": {"r²SCAN+rVV10": 1.92, "r²SCAN": 1.94, "PBEsol": 1.71, "LDA": 1.7, "HSE06": 3.06}, "last_filled_and_first_empty_levels'_shifts_from_the_polar_phase_eV": {"HSE06": [0.02, -0.44]}}, "tetragonal (P4₂/nmc)": {"search": "PET-MAD relaxed 51 starts, of which 51 kept this phase, and r²SCAN+rVV10 refined 5.", "r²SCAN+rVV10": {"a_b_c_A": [5.103, 5.194, 5.077], "volume_per_cation_site_A3": 33.64, "by_element": {"Y": {"coordination": 7.5, "bond_A": 2.303, "bader_charge_e": 2.26}, "Hf": {"coordination": 6.5, "bond_A": 2.131, "bader_charge_e": 2.74}, "Zr": {"coordination": 6.3, "bond_A": 2.133, "bader_charge_e": 2.69}, "V": {"coordination": 4.0, "bond_A": 1.756, "bader_charge_e": 2.33}, "O": {"coordination": 2.9, "bond_A": 2.067, "bader_charge_e": -1.32}}, "rms_shift_from_the_pure_phase_A": 0.25, "share_of_Hf_and_Zr_with_eight_bonds_of_those_that_vacancies_allow": 0.92}, "r²SCAN": {"a_b_c_A": [5.115, 5.217, 5.089]}, "PBEsol": {"a_b_c_A": [5.099, 5.177, 5.071]}, "LDA": {"a_b_c_A": [5.058, 5.116, 5.03]}, "gap_eV": {"r²SCAN+rVV10": 2.46, "r²SCAN": 2.48, "PBEsol": 2.16, "LDA": 2.11, "HSE06": 3.63}, "last_filled_and_first_empty_levels'_shifts_from_the_polar_phase_eV": {"HSE06": [0.04, 0.14]}}, "non-polar orthorhombic (Pbcn)": {"search": "PET-MAD relaxed 51 starts, of which 49 kept this phase, and r²SCAN+rVV10 refined 4.", "not_found": "In r²SCAN+rVV10 it relaxed to a structure nearer to the polar phase. It ended 0.27 Å rms from the pure polar phase, with 1 atom over 0.7 Å from its sites, and 29% of the way to the Pbcn phase. That end lies at +0.0 meV per formula unit from the polar phase."}}, "r²SCAN+rVV10_structure_of_the_polar_phase": {"cell_A": [[10.647, 0.0, 0.0], [0.0, 10.079, 0.0], [0.0, 0.0, 10.174]], "fractional_positions": {"Y": "0.0045 0.0091 0.0104; 0.4917 0.2511 0.2545; 0.5073 0.5078 0.4995", "Hf": "0.0169 0.0005 0.4992; 0.9879 0.2388 0.7501; 0.0201 0.4960 0.5050; 0.9936 0.7428 0.2530; 0.2723 0.2318 0.5033; 0.2625 0.7411 0.4988; 0.4833 0.2441 0.7524; 0.5165 0.5232 0.9871; 0.4977 0.7549 0.2417; 0.7531 0.9919 0.7603; 0.7619 0.2562 0.9913; 0.7653 0.2270 0.5089; 0.7775 0.7532 0.9966", "Zr": "0.9961 0.2486 0.2641; 0.0149 0.5070 0.0016; 0.9790 0.7389 0.7393; 0.2390 0.0116 0.2465; 0.2321 0.0039 0.7547; 0.2611 0.2420 0.9939; 0.2363 0.5101 0.7554; 0.2647 0.7441 0.0077; 0.5151 0.0194 0.9972; 0.5158 0.9992 0.4956; 0.7385 0.0197 0.2452; 0.7363 0.5044 0.7364; 0.7607 0.7314 0.4769", "V": "0.2222 0.5011 0.2646; 0.4654 0.7541 0.7568; 0.7108 0.4950 0.2518", "O": "0.1402 0.1562 0.1343; 0.1168 0.1381 0.3809; 0.1386 0.1372 0.6280; 0.1173 0.1513 0.8760; 0.0579 0.4201 0.1863; 0.1751 0.3949 0.4091; 0.0740 0.4007 0.6727; 0.1786 0.4108 0.9286; 0.1663 0.6268 0.1438; 0.1013 0.6346 0.3814; 0.1429 0.6343 0.6240; 0.1045 0.6458 0.8776; 0.0866 0.8980 0.1795; 0.1804 0.9008 0.4239; 0.0700 0.8997 0.6666; 0.1806 0.9051 0.9232; 0.3814 0.1221 0.1206; 0.3669 0.0911 0.3807; 0.3940 0.1067 0.6268; 0.3636 0.1098 0.8737; 0.3038 0.3876 0.1788; 0.4186 0.3313 0.4330; 0.3209 0.3468 0.6753; 0.4277 0.3513 0.9242; 0.4159 0.6405 0.1081; 0.3351 0.5958 0.3588; 0.3932 0.6250 0.6383; 0.3530 0.6130 0.8792; 0.3335 0.8594 0.1653; 0.4296 0.8276 0.4229; 0.3143 0.8435 0.6718; 0.4266 0.8497 0.9011; 0.6422 0.1518 0.1193; 0.6204 0.1373 0.3838; 0.6481 0.1037 0.6272; 0.6125 0.1509 0.8749; 0.5677 0.4331 0.1685; 0.6852 0.3912 0.3877; 0.5853 0.3786 0.6606; 0.6750 0.4172 0.9155; 0.6593 0.6463 0.1079; 0.6077 0.6343 0.3531; 0.6585 0.6184 0.5990; 0.5854 0.6503 0.8384; 0.5759 0.9173 0.1654; 0.6712 0.8944 0.4045; 0.5551 0.8636 0.6734; 0.6708 0.9080 0.9215; 0.8815 0.1516 0.1344; 0.8671 0.1026 0.3811; 0.8947 0.1043 0.6267; 0.8564 0.1225 0.8732; 0.8088 0.4035 0.1540; 0.9244 0.3404 0.4308; 0.8250 0.3389 0.6700; 0.9277 0.3517 0.9175; 0.9264 0.6584 0.0908; 0.8417 0.6067 0.3307; 0.8941 0.6048 0.6053; 0.8510 0.6158 0.8608; 0.8378 0.8785 0.1494; 0.9281 0.8410 0.4155; 0.8129 0.8405 0.6505; 0.9085 0.8663 0.8806"}}, "notes_on_the_results": {"doubts": ["The cell that is listed as the polar phase is strongly distorted, and lies 28% of the way to the tetragonal phase. The other energies count from it."]}, "run_times": ["one phase's search with PET-MAD, and its r²SCAN+rVV10 relaxations in our DFT code, 20 runs (96 atoms): 151 to 860 s each on 8 vCPUs (AMD EPYC, AMD EPYC 9755, Intel Xeon).", "tighter r²SCAN+rVV10 relaxations of the phases in our DFT code, 10 runs (96 atoms): 62 to 98 s each on 8 vCPUs (AMD EPYC 9755).", "r²SCAN+rVV10 single points in our DFT code, with a search for lower electronic states and Bader charges (96 atoms): 2,692 s on 8 vCPUs (AMD EPYC 9755).", "the phases, bands and saddle relaxed again in r²SCAN, in our DFT code, with steps from PET-MAD (96 atoms): 2,967 s on 8 vCPUs (AMD EPYC 9755).", "tighter r²SCAN relaxations of the phases in our DFT code (96 atoms): 273 s on 8 vCPUs (AMD EPYC 9755).", "r²SCAN single points in our DFT code, with a search for lower electronic states (96 atoms): 788 s on 8 vCPUs (AMD EPYC 9755).", "the phases, bands and saddle relaxed again in PBEsol, in our DFT code, with steps from PET-MAD (96 atoms): 2,525 s on 8 vCPUs (AMD EPYC 9755).", "tighter PBEsol relaxations of the phases in our DFT code (96 atoms): 202 s on 8 vCPUs (AMD EPYC 9755).", "PBEsol single points in our DFT code, with a search for lower electronic states (96 atoms): 232 s on 8 vCPUs (AMD EPYC 9755).", "the phases, bands and saddle relaxed again in LDA, in our DFT code, with steps from PET-MAD (96 atoms): 3,688 s on 8 vCPUs (AMD EPYC 9755).", "tighter LDA relaxations of the phases in our DFT code (96 atoms): 196 s on 8 vCPUs (AMD EPYC 9755).", "LDA single points in our DFT code, with a search for lower electronic states (96 atoms): 195 s on 8 vCPUs (AMD EPYC 9755).", "HSE06 single points in our DFT code, with a search for lower electronic states, 2 runs (96 atoms): 52 to 70 s each on one H100."]}